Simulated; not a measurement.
{"formula": "HfFe4P12", "space_group": "Im-3", "property": "relaxed structure and formation energy", "method": {"name": "r²SCAN", "program": "dft", "known_error": "On compounds other than oxides and halides in our tests, it missed measured formation enthalpies by 0.06 eV per atom and volumes by 1.6% on average. Its competing phases and elements may have used any of our builds. Put on one zero, their energies agreed within 0.13 meV per atom in nine of ten, but about one magnetic run in fifty ended in another state."}, "notes": ["A learned potential took the relaxation's first steps, and DFT finished it. No distortion of lower symmetry was looked for, except any that an order of spins or orbitals brings, so the crystal may be unstable against one.", "The values with spin–orbit coupling rest on a further run, with no atom moved. All the others leave it out.", "The hull is built from a list of measured and predicted phases of these elements, in the same method. Most of those were relaxed by a learned potential and then loosely by DFT, which in a few left the potential's cell as it was.", "In our tests the cohesive energies of 22 transition metals missed by 0.4 eV per atom on average, and a compound carries its elements' errors in proportion.", "The states at the Fermi level are averaged over about 0.1 eV.", "The formation energy is relative to hcp Hf, ferromagnetic bcc Fe and black P (measured enthalpies usually start from red P or else from white P, which lies higher).", "Our list of phases has no other structure of this formula, so none was compared.", "r²SCAN puts the magnetic metals Cr, Fe and Co too low in energy beside many of their compounds, so one that has been made can seem unstable, most of all where that element is among its competing phases. In our tests, the formation energies of CoSb, Co₂P, Zr₂Co, HfCo₂, FeGe, FeSi and Cr₃Si lay about 0.1 to 0.2 eV per atom above measured ones, but those of Pt's alloys with Cr or Fe (CrPt₃, FePt, FePt₃ and Fe₃Pt) lay about as far below."], "values": {"formation_energy_eV_per_atom": -0.43, "energy_above_hull_meV_per_atom": 86, "cohesive_energy_eV_per_atom": 4.29, "band_gap_eV": 0.0, "states_at_fermi_level_per_eV_per_atom": 0.05, "unenhanced_sommerfeld_coefficient_mJ_per_K2_per_mol_of_atoms": 0.12, "density_g_per_cm3": 5.6, "volume_Å3_per_atom": 13.49, "magnetic_order": "none", "formation_energy_with_spin_orbit_eV_per_atom": -0.429, "band_gap_with_spin_orbit_eV": 0.0, "states_at_fermi_level_with_spin_orbit_per_eV_per_atom": 0.05, "dimensions_of_bonding": 3, "is_polar": false, "nearest_neighbours_Å": {"Fe–P": 2.21, "Hf–P": 2.91}, "neighbours": {"Hf": "12 P at 2.91 Å and 8 Fe at 3.34 Å [distorted HfP₁₂ icosahedron]", "Fe": "6 P at 2.21 Å and 2 Hf at 3.34 Å [FeP₆ octahedron, angles 84 to 96°]", "P": "2 Fe at 2.21 Å, 2 P at 2.29 and 2.35 Å and 1 Hf at 2.91 Å"}, "shortest_distances_of_other_pairs_Å": {"Fe–Fe": 3.86}, "lowest_mixture_of_other_formulas": [{"formula": "FeP2", "space_group": "Pnnm", "share_of_atoms": 0.441, "formation_energy_eV_per_atom": -0.433, "structure_is_from": "the Materials Project"}, {"formula": "FeP4", "space_group": "C2/c", "share_of_atoms": 0.441, "formation_energy_eV_per_atom": -0.353, "structure_is_from": "the Materials Project"}, {"formula": "HfP", "space_group": "P6_3/mmc", "share_of_atoms": 0.118, "formation_energy_eV_per_atom": -1.437, "structure_is_from": "the Materials Project"}], "energy_above_that_mixture_meV_per_atom": 86}, "structure": {"cell": {"a": 7.712}, "sites": [["Hf", "2a", 0, 0, 0], ["Fe", "8c", 0.25, 0.25, 0.25], ["P", "24g", 0, 0.1483, 0.3476]], "relaxed_in": "r²SCAN", "before_relaxation": {"source": "a calculated one from the Alexandria database", "space_group": "Im-3", "cell": {"a": 7.74}, "sites": [["Hf", "2a", 0, 0, 0], ["Fe", "8c", 0.25, 0.25, 0.25], ["P", "24g", 0, 0.1486, 0.3473]]}}, "notes_on_the_results": {"notes": ["Through its 12 P, Hf shares faces with 8 Fe. Through its 6 P, Fe shares faces with 2 Hf, and corners with 6 Fe (Fe–P–Fe 121°).", "No lower state came from starting with parallel or opposed spins.", "It has no gap, as the valence and conduction bands overlap, by at least 0.30 eV.", "With spin–orbit coupling it has no gap, as the valence and conduction bands overlap by at least 0.30 eV. Without it there is none, as they overlap by at least 0.30 eV. The two overlaps come from different k-points, so a change in them needn't all be the coupling's."]}, "run_times": {"relaxation_and_ground_state": ["The learned potential PET-OMat, first guess at the structure, which DFT may not use (17 atoms): 7 s on 4 vCPUs (AMD EPYC).", "r²SCAN single point, 7 runs (17 atoms): from 13 s (6×6×6 k-mesh, light settings) to 25 s (108 k-points, spin-polarised, light settings) on 4 vCPUs (Intel Xeon), summing to 2.3 min.", "r²SCAN single point, 3 runs (spin-polarised, light settings): from 11 s to 36 s (both of those: 34 atoms, 54 k-points) on 16 vCPUs, summing to 69 s.", "r²SCAN relaxation (17 atoms, 6×6×6 k-mesh, 5 steps): 6 s on 16 vCPUs (AMD EPYC).", "r²SCAN single point with band energies, 2 runs (17 atoms, 6×6×6 k-mesh): 6 s (bands at 57 k-points) and 9 s (bands at 190 k-points) on 16 vCPUs (AMD EPYC).", "r²SCAN single point with band energies (17 atoms, 6×6×6 k-mesh, bands at 23 k-points): 21 s on 4 vCPUs (Intel Xeon).", "r²SCAN single point with density of states (17 atoms, 5×5×5 k-mesh, 10×10×10 k-mesh for the density of states): 17 s on 16 vCPUs (Intel Xeon).", "r²SCAN+SOC single point with density of states (17 atoms, 5×5×5 k-mesh, 10×10×10 k-mesh for the density of states): 30 s on 16 vCPUs (Intel Xeon).", "r²SCAN+SOC single point with band energies (17 atoms, 5×5×5 k-mesh, bands at 7 k-points): 14 s on 16 vCPUs (Intel Xeon).", "Together these used 51 vCPU-minutes."]}}